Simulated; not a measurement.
{"formula": "Cu3PS4", "space_group": "Pmn2_1", "property": "point defect", "of": {"defect": "Cu vacancy", "site": ["Cu", "2a", 0, 0.1514, 0]}, "method": {"name": "HSE06 supercell at one k-point, with the atoms held where r²SCAN left them after a search in PBEsol, and corrected for its size", "program": "VASP 6.6.1, with our DFT code for the band gap and the permittivities, and pydefect 0.10.1 for the correction", "known_error": "This sort of defect wasn't checked systematically, but donors' levels deeper than 0.1 eV were 0.3 eV from measured ones on average, and anion vacancies' 0.5 eV."}, "notes": ["A shallow level's depth isn't the hybrid's own, since the model takes its mass and permittivity from the study in r²SCAN.", "The remaining notes are on the crystal's structure and ground state.", "r²SCAN puts Cu's and Ag's filled d levels too high, so such a compound's gap is typically 0.6 to 1.1 eV too narrow, and can close."], "caution": "Some of these results are doubtful; see the notes after them.", "values": {"host_band_gap_eV": 2.24, "stable_charges": [0, -1], "transition_levels": [{"charges": "0/-1", "above_valence_band_eV": 0.11, "below_conduction_band_eV": 2.13, "kind": "shallow acceptor"}]}, "structure": {"cell": {"a": 7.22, "b": 6.291, "c": 6.038}, "sites": [["Cu", "2a", 0, 0.1514, 0], ["Cu", "4b", 0.2471, 0.3248, 0.4924], ["P", "2a", 0, 0.8256, 0.5027], ["S", "2a", 0, 0.1355, 0.6231], ["S", "2a", 0, 0.8213, 0.158], ["S", "4b", 0.2372, 0.668, 0.6183]], "relaxed_in": "r²SCAN", "starting_structure": "a measured one from the Crystallography Open Database"}, "ground_state": {"method": "r²SCAN", "program": "our DFT code", "energy_above_hull_meV_per_atom": 0, "magnetic_order": "none"}, "notes_on_the_results": {"notes": ["Charges from +1 to −1 were calculated, in a supercell of 64 atoms whose images lie 11.3 Å apart. There, at one mean-value k-point, away from Γ, VASP relaxed seven defect structures with PBEsol, and then, with r²SCAN, the best at each charge that the defect held. A relaxation stops, often at its first step in the second functional, once it is predicted to gain under 4 meV more in the first or 8 meV in the second, and that gain is counted. One that runs out of steps may have up to 50 meV left. The size correction (after Kumagai and Oba) uses a static permittivity of 9.6 to 10.2 by axis. Of two sites it is on the one that is lowest at a charge of −1, by 0.06 eV in PBEsol. Its other charges were started only there, and on another site its levels may differ.", "VASP then ran HSE06 on two of the defect's structures and on the perfect cell, with the atoms held. Those are the states that were stable in r²SCAN or might become so, and the hybrid hasn't tested any other charge. The valence-band top is the perfect cell's highest level, moved by r²SCAN's step from its k-point to the true top, and the gap of 2.2 eV is HSE06's by our DFT code.", "As the Fermi level rises through the gap, the defect's charge goes from 0 to −1. (0/−1) is shallow: no deeper state of its hole was found, and a hydrogen-like model with a calculated band mass of 0.78 free-electron masses binds it by roughly 0.11 eV. No positive state was found to be stable in the gap.", "Counting from the valence-band top, the study from r²SCAN's energies, in the same gap, has (0/−1) shallow, about 0.11 eV from the valence-band top by a hydrogen-like model.", "At a charge of −1, its 4 nearest S (at first 2.28 to 2.32 Å away) move about 0.05 Å inwards.", "In HSE06 some of the charge is in a band at a charge of 0, so that state is left out.", "These further numbers aren't settled. A state at a charge of 0 isn't counted, since some of the charge is in a band. If it is counted, then by HSE06's own states, at 0 and −1, (0/−1) lies 0.16 eV above the valence-band top. The energy of so spread a hole depends on the cell. At its one k-point, the perfect crystal's highest filled level lies 0.19 eV below the valence-band top, and the hole gains up to 0.12 eV by exchange with itself."]}, "run_times": {"this_property": ["Our DFT code, r²SCAN single point (16 atoms, 36 k-points): 8 s on 4 vCPUs (AMD EPYC).", "Our DFT code, HSE06 single point with band energies (16 atoms, 54 k-points, bands at 3 k-points): 85 s on 16 vCPUs (AMD EPYC).", "Our DFT code, r²SCAN single point with band energies (16 atoms, 64 k-points, bands at 4 k-points): 13 s on 4 vCPUs (AMD EPYC).", "Our DFT code, r²SCAN DFPT Γ-point phonons, permittivity and Born charges with their ground state (16 atoms, 96 k-points, further k-points of its own for the field's response): 80 s on 16 vCPUs (AMD EPYC).", "pydefect, finite-size charge corrections, 7 runs: 2 s each on 4 vCPUs (Intel Xeon), summing to 14 s.", "Its runs, timed or not, include those on the perfect crystal, and the semilocal search for the defect's structures."]}}